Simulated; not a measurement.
{"formula": "EuC2O2N2", "space_group": "R3c", "property": "Bader charges", "method": {"name": "r²SCAN, with Bader's analysis of the density", "program": "our DFT code", "known_error": "In our tests on over 100 crystals, our DFT code's and VASP's mean charges of an element differed by 0.01 e in the median, and by about 0.3 e at most, in perchlorates, where our DFT code's match a calculation with all the electrons."}, "notes": ["A Bader charge is not an oxidation state: in a salt it's usually smaller, and in an alloy it also counts how the atoms share the space.", "Our own script averages the atoms' charges, and gives any maximum of the density on a bond between two like atoms of a non-metal or metalloid to those atoms.", "The remaining notes are on the crystal's structure and ground state.", "r²SCAN can make the volume of a compound of divalent Eu 5% too small.", "r²SCAN puts europium's filled 4f states too high, so the real gap may be much wider than r²SCAN's.", "r²SCAN can choose the wrong magnetic order, or give one to a crystal that really has none."], "values": {"mean_charges_e": {"Eu": 1.7, "C": 1.84, "O": -1.33, "N": -1.36}, "mean_basin_volumes_Å3": {"Eu": 19.1, "C": 4.0, "O": 14.8, "N": 13.4}}, "structure": {"cell": {"a": 11.844, "c": 12.371}, "sites": [["Eu", "18b", 0.0036, 0.3584, 0], ["C", "18b", 0.1208, 0.0216, 0.1383], ["C", "18b", 0.1267, 0.0406, 0.8774], ["O", "18b", 0.1395, 0.4262, 0.8114], ["O", "18b", 0.1664, 0.4161, 0.5379], ["N", "18b", 0.0228, 0.1253, 0.637], ["N", "18b", 0.0424, 0.131, 0.379]], "relaxed_in": "r²SCAN", "starting_structure": "a measured one from the Crystallography Open Database"}, "ground_state": {"method": "r²SCAN", "program": "our DFT code", "energy_above_hull_meV_per_atom": 1, "magnetic_order": "ferromagnetic"}, "run_times": {"this_property": ["Our DFT code, r²SCAN single point with Bader charges (42 atoms, 108 k-points, spin-polarised): 1.9 min on 16 vCPUs (AMD EPYC)."]}}